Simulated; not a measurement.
{"formula": "KTlPtF6", "space_group": "P-31c", "property": "refractive index and optical absorption", "method": {"name": "r²SCAN by independent particles, moved to HSE06's gap, without excitons, local fields, phonons or spin–orbit coupling", "program": "dft", "known_error": "In our tests on 54 crystals with direct gaps over 1.2 eV, it missed the refractive index measured below the gap by 3% on average, while Abbe numbers were about a quarter too high, and absorption near the edge was often only half the measured."}, "notes": ["If p, d or f levels of Tl and Pt form a band edge, spin–orbit coupling mixes them, which can brighten a weak or forbidden transition, though not one that parity forbids.", "If this gap lies between the filled and the empty d levels of Pt, excitations within that shell can absorb light far below it.", "The onsets share the error of HSE06's gap. We have no test on such crystals, and in our tests on nine compounds of Pd, Pt or Ir without moments, none an oxide, fluoride or chloride, HSE06 missed the measured gap by 0.3 eV on average, either way.", "In our tests on five halides of Tl or Pb, HSE06's gap with the coupling was 0.4 to 1.0 eV narrower than the measured one.", "The remaining notes are on the crystal's structure and ground state.", "In our tests on compounds of Rh, Ir, Pd, Pt or Au with oxygen or a halogen, the gap in r²SCAN was typically 30 to 50% narrower than HSE06's, which may itself be too wide."], "values": {"refractive_index_at_long_wavelengths": 1.65, "electronic_permittivity": 2.74, "refractive_index_at_589_nm": 1.68, "refractive_index_at_589_nm_by_polarisation": {"across c": 1.69, "along c": 1.67}, "birefringence_at_long_wavelengths": 0.025, "birefringence_at_589_nm": 0.026, "abbe_number": 30, "onset_of_direct_absorption_at_1_per_μm_eV": 4.32, "onset_above_band_gap_eV": 0.16, "onset_of_direct_absorption_at_10_per_μm_eV": 4.52, "direct_absorption_at_589_nm_per_μm": 0, "efficiency_of_an_ideal_solar_cell_0.5_μm_thick_by_direct_absorption_percent": 0.0}, "structure": {"cell": {"a": 6.461, "c": 9.133}, "sites": [["K", "2c", "1/3", "2/3", 0.25], ["Tl", "2b", 0, 0, 0], ["Pt", "2d", "2/3", "1/3", 0.25], ["F", "12i", 0.0821, 0.4157, 0.6318]], "relaxed_in": "r²SCAN", "starting_structure": "a calculated one from the Alexandria database"}, "ground_state": {"method": "r²SCAN", "program": "dft", "energy_above_hull_meV_per_atom": 43, "magnetic_order": "none"}, "notes_on_the_results": {"notes": ["Every transition is moved up by 1.36 eV, which makes the least direct gap 4.32 eV, as in HSE06. The band gap in HSE06 is 4.16 eV, and without phonons nothing is absorbed between the two.", "The transition across r²SCAN's least direct gap, at M, is forbidden or nearly so: its Kane energy 2|p|²/m is under 0.01 eV. The first transition at that point whose mean Kane energy is 1 eV or more lies 2.55 eV higher.", "The polarisations' onsets lie close together: their spread, from where one reaches 1 per μm to where all do, is 0.07 eV.", "Up to 11 eV, the mean ε₂, smoothed by 0.1 eV, has peaks of 0.76 at 4.7 eV, 2.3 at 5.9 eV, 4.0 at 7.5 eV and 8.8 at 8.7 eV."]}, "run_times": {"this_property": ["HSE06 single point with band energies (18 atoms, 24 k-points, bands at 2 k-points): 32 s on 16 vCPUs (Intel Xeon).", "r²SCAN single point with independent-particle optics (18 atoms, 48 k-points, 158 bands, k·p interpolation between the k-points): 70 s on 4 vCPUs (Intel Xeon).", "r²SCAN single point with independent-particle optics (18 atoms, 48 k-points, 1 k-point for the optics, 42 empty bands): 31 s on 4 vCPUs (Intel Xeon).", "Together these used 15 vCPU-minutes."]}}